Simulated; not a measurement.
{"formula": "ScGeNbO6", "space_group": "P4_2nm", "property": "orbital make-up of the electronic states", "method": {"name": "r²SCAN, with Löwdin's projections of the states", "program": "our DFT code", "known_error": "In our tests on 61 crystals, our DFT code and VASP agreed within 0.05 eV on a centre and 1 point on a share nine times in ten, but another choice of orbitals often changes a share by 10 to 60% of itself, and typically moves a centre by 0.1 eV, or by 0.3 for an early metal's d and 0.7 for a metal's p."}, "notes": ["Our DFT code projects the states on free atoms' orbitals, made orthogonal by Löwdin's method, and our own script averages over energy, so counts and shares are approximate.", "A shell's centre is the mean energy of the middle 80% of its filled states, over all its element's atoms, and its marks are the means around their 10% and 90% points. Its count includes its share of the bonds, so a formally empty shell has one too.", "What a shell has below the lowest energy that is counted, as in the 2s bands of N, O and F, is left out, so its count can be short.", "Energies are from the valence-band top, and states are counted down to −12 eV, or −17 for Ge 4s. A shell may have gaps between its marks, so its centre is a mean and needn't be a level. Weight in a distant band can pull a mark far out, and the centre too.", "The shares of the highest filled and the lowest empty state are means over any states that are degenerate with them. Those within 0.3 eV can differ, since a flatter band nearby can outweigh that state.", "The rest of the states lies in shells that aren't named, such as most elements' outer s, or in no orbital, as between the atoms. Most metals' empty p shells aren't projected on, so their neighbours' counts and shares take in part of that weight.", "The d shell of Sc is wide enough to take in part of the neighbours' states, so its weight in the filled states can be too high.", "The remaining notes are on the crystal's structure and ground state.", "The gap in r²SCAN is typically 20 to 30% too narrow, by our tests."], "structure": {"cell": {"a": 4.654, "c": 9.133}, "sites": [["Sc", "2a", 0, 0, 0], ["Ge", "2a", 0, 0, 0.3301], ["Nb", "2a", 0, 0, 0.6676], ["O", "4c", 0.1835, 0.1835, 0.4888], ["O", "4c", 0.1957, 0.1957, 0.1779], ["O", "4c", 0.2078, 0.2078, 0.8186]], "relaxed_in": "r²SCAN", "starting_structure": "a calculated one from the Alexandria database"}, "values": {"filled_shells": {"Sc 3d": {"electrons_per_atom": 1.1, "centre_eV": -3.11, "lower_mark_eV": -5.5, "upper_mark_eV": -1.4}, "Ge 4s": {"electrons_per_atom": 0.6, "centre_eV": -7.85, "lower_mark_eV": -8.1, "upper_mark_eV": -6.0}, "Ge 4p": {"electrons_per_atom": 0.9, "centre_eV": -5.03, "lower_mark_eV": -5.9, "upper_mark_eV": -3.0}, "Nb 4d": {"electrons_per_atom": 2.5, "centre_eV": -4.05, "lower_mark_eV": -6.0, "upper_mark_eV": -2.1}, "O 2p": {"electrons_per_atom": 4.9, "centre_eV": -2.74, "lower_mark_eV": -5.6, "upper_mark_eV": -1.0}}, "shares_within_0.3_eV_of_the_valence_band_top_percent": {"O 2p": 99, "the rest": 1}, "shares_within_0.3_eV_of_the_conduction_band_bottom_percent": {"Nb 4d": 53, "O 2p": 16, "Sc 3d": 15, "Ge 4s": 11, "Ge 4p": 1, "the rest": 3}, "shares_of_the_highest_filled_state_percent": {"O 2p": 99}, "shares_of_the_lowest_empty_state_percent": {"Nb 4d": 53, "Sc 3d": 16, "O 2p": 14, "Ge 4s": 13, "the rest": 4}}, "ground_state": {"method": "r²SCAN", "program": "our DFT code", "energy_above_hull_meV_per_atom": 64, "magnetic_order": "none"}, "run_times": {"this_property": ["Our DFT code, r²SCAN single point with density of states (18 atoms, 108 k-points, 864-point k-mesh for the density of states): 30 s on 16 vCPUs (AMD EPYC)."]}}